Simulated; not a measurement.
{"formula": "Ga4GeSb2Te", "space_group": "I-42m", "property": "point defect", "of": {"defect": "Si on Ga's site"}, "method": {"name": "r²SCAN+rVV10 supercell at one k-point, searched from several starting structures in PBEsol, corrected for its size, and set against HSE06's band edges", "program": "VASP 6.6.1, with our DFT code for the band edges and the permittivity, and pydefect 0.10.1 for the correction", "known_error": "Twenty donors' levels were 0.15 eV from measured ones on average, but the seven deeper than 0.1 eV were 0.4 off and the worst 1.4; formation energies were 0.5 eV off for Schottky and Frenkel pairs, nearly all in halides, and a like calculation of neutral oxygen vacancies was 0.8 eV off."}, "notes": ["Charges from +1 to −1 were calculated, in a supercell of 48 atoms whose images lie 11.3 Å apart. There, at one mean-value k-point, away from Γ, VASP relaxed twelve defect structures with PBEsol, and then, with r²SCAN+rVV10, the best at each charge that the defect held. A relaxation stops, often at its first step in the second functional, once it is predicted to gain under 4 meV more in the first or 8 meV in the second, and that gain is counted. One that runs out of steps may have up to 50 meV left. The size correction (after Kumagai and Oba) uses a static permittivity of 16.1 to 16.5 by axis.", "The remaining notes are on the crystal's structure and ground state.", "The ground state's two gaps alone don't show whether spin–orbit coupling has inverted the bands.", "Without spin–orbit coupling, a narrow gap in r²SCAN+rVV10 of a compound of Sb, Te, Hg or Tl can be too wide as well as too narrow.", "With spin–orbit coupling a gap in r²SCAN+rVV10 is usually too narrow, unless the bands are inverted, so it needn't be nearer the real one than the gap without."], "caution": "Some of these results are doubtful; see the notes after them.", "values": {"host_band_gap_eV": 0.91, "stable_charges": [1, -1], "further_charges_may_be_stable": true, "transition_levels": [{"charges": "+1/-1", "above_valence_band_eV": 0.88, "below_conduction_band_eV": 0.03}], "formation_energy_with_fermi_level_at_valence_band_top_eV": {"+1": 0.67, "-1": 2.44}, "formation_energy_with_fermi_level_in_mid_gap_eV": 1.12, "growth_for_these_energies": {"favours_the_defect": "most", "chemical_potentials_from_elements_at_0_K_eV": {"Si": 0.0, "Ga": -0.06}, "in_equilibrium_with": ["the phases into which the crystal would decompose, in its place", "elemental Si", "solid Ga₂GeTe from Alexandria", "solid GaGeTe from the Materials Project"]}}, "structure": {"cell": {"a": 6.022, "c": 12.047}, "sites": [["Ga", "8i", 0.228, 0.228, 0.1223], ["Ge", "2a", 0, 0, 0], ["Sb", "4d", 0, 0.5, 0.25], ["Te", "2b", 0, 0, 0.5]], "relaxed_in": "r²SCAN+rVV10", "starting_structure": "a calculated one, made by putting other elements into a structure from the Materials Project or the Crystallography Open Database and relaxing it with the learned potential PET-OMat"}, "ground_state": {"method": "r²SCAN+rVV10", "program": "our DFT code", "energy_above_hull_meV_per_atom": 5, "magnetic_order": "none"}, "notes_on_the_results": {"notes": ["Aligned by the mean electrostatic potential, HSE06's valence-band top lies 0.13 eV below r²SCAN+rVV10's, and its conduction-band bottom 0.23 eV above r²SCAN+rVV10's, whose gap is 0.55 eV with the supercell's settings. These values leave out spin–orbit coupling, which narrows the ground state's gap by 0.19 eV. Unless it is said below, a deep level stays put while those edges move, so its depth changes by that edge's shift.", "The level (+1/−1) takes more than one electron at once, but there the charge 0 lies 0.02 eV higher by a hydrogen-like estimate, so near that a negative U isn't shown.", "At a charge of +1, it has 1 Ge at 2.43 Å, 2 Sb at 2.60 Å and 1 Te at 2.64 Å, where Ga had 1 Ge at 2.44 Å, 2 Sb at 2.63 Å and 1 Te at 2.75 Å. At a charge of −1, it has 1 Ge at 2.40 Å, 2 Sb at 2.60 Å and 1 Ga at 2.70 Å, where Ga had 1 Ge at 2.44 Å, 2 Sb at 2.63 Å and 1 Te at 2.75 Å (of which 1 Te is now 3.98 Å away), and lies 1.3 Å off the site.", "These energies put the crystal 5 meV per atom above its competing phases of other formulas, which is within the functional's error, so it is taken as level with them, which narrows the chemical potentials' range or fixes them.", "The level (+1/−1) lies inside r²SCAN's own conduction band, and would leave the gap if it moved with that edge to HSE06's. The level (+1/−1) lies so near the conduction-band bottom that the charge −1 may not be stable. Only the nearest neighbours are listed, so longer bonds may be left out."]}, "run_times": {"this_property": ["Our DFT code, r²SCAN single point, 2 runs (8 atoms): 8 s (75 k-points) and 9 s (200 k-points) on 4 vCPUs (Intel Xeon).", "Our DFT code, r²SCAN single point with band energies, 3 runs (8 atoms, 5×5×5 k-mesh): from 9 s (bands at 4 k-points) to 20 s (bands at 70 k-points) on 4 vCPUs (Intel Xeon), summing to 39 s.", "Our DFT code, HSE06 single point with band energies (8 atoms, 75 k-points, bands at 1 k-point): 53 s on 16 vCPUs (AMD EPYC).", "Our DFT code, r²SCAN DFPT Γ-point phonons, permittivity and Born charges with their ground state (8 atoms, 200 k-points, further k-points of its own for the field's response): 2.4 min on 16 vCPUs (Intel Xeon).", "pydefect, finite-size charge corrections, 11 runs: 2 to 3 s each on 4 vCPUs, summing to 23 s.", "Its runs, timed or not, include those on the perfect crystal, and any on an element, but not those behind its hull of competing phases."]}}